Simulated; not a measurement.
{"formula": "BeSiN2", "space_group": "I-42d", "property": "Bader charges", "method": {"name": "r²SCAN, with Bader's analysis of the density", "program": "our DFT code", "known_error": "In our tests on over 100 crystals, our DFT code's and VASP's mean charges of an element differed by 0.01 e in the median, and by about 0.3 e at most, in perchlorates, where our DFT code's match a calculation with all the electrons."}, "notes": ["A Bader charge is not an oxidation state: in a salt it's usually smaller, and in an alloy it also counts how the atoms share the space.", "Our own script averages the atoms' charges, and gives any maximum of the density on a bond between two like atoms of a non-metal or metalloid to those atoms.", "The remaining notes are on the crystal's structure and ground state.", "The gap in r²SCAN is typically 20 to 30% too narrow, by our tests."], "structure": {"cell": {"a": 4.051, "c": 8.116}, "sites": [["Be", "4a", 0, 0, 0], ["Si", "4b", 0, 0, 0.5], ["N", "8d", 0.2558, 0.25, 0.125]], "relaxed_in": "r²SCAN", "starting_structure": "a calculated one from the Alexandria database"}, "values": {"mean_charges_e": {"Be": 1.73, "Si": 3.17, "N": -2.45}, "mean_basin_volumes_Å3": {"Be": 1.5, "Si": 3.1, "N": 14.3}}, "ground_state": {"method": "r²SCAN", "program": "our DFT code", "energy_above_hull_meV_per_atom": 0, "magnetic_order": "none"}, "run_times": {"this_property": ["Our DFT code, r²SCAN single point with Bader charges (8 atoms, 600 k-points): 9 s on 4 vCPUs (AMD EPYC)."]}}